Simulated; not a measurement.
{"formula": "Rb3U2NpSe6", "space_group": "C2/m", "property": "refractive index and optical absorption", "method": {"name": "r²SCAN+rVV10 by independent particles, moved to HSE06's gap, without excitons, local fields, phonons or spin–orbit coupling", "program": "dft", "known_error": "In our test on PbTe, whose gap spin–orbit coupling nearly closes, this method falsely made it a solar cell of 28% efficiency."}, "notes": ["Spin–orbit coupling, which is left out, splits a partly filled f shell, and may change the gap and this spectrum markedly.", "The onsets share the error of HSE06's gap. We have no test on such magnets, and in our tests on four magnetic dioxides of actinides HSE06 missed the measured gap by 0.3 eV on average.", "The remaining notes are on the crystal's structure and ground state.", "A partly filled 5f shell has several states in r²SCAN, and a calculation can end in one that is up to 0.1 eV per atom above the lowest, with another gap and another ranking of the magnetic orders.", "The ground state's moments on uranium and neptunium are the spins alone, without the orbital moments that spin–orbit coupling brings. The real moments on uranium and neptunium, and their order, may be quite different, or they may vanish.", "r²SCAN puts the filled 5f levels of uranium and neptunium too high and the empty ones too low, so the real gap may be much wider than r²SCAN's.", "The ground state's band edges weren't searched for again with spin–orbit coupling, so its gap with that may be too wide. The ground state's two gaps alone don't show whether spin–orbit coupling has inverted the bands.", "With spin–orbit coupling a gap in r²SCAN+rVV10 is usually too narrow, unless the bands are inverted, so it needn't be nearer the real one than the gap without.", "r²SCAN+rVV10 can choose the wrong magnetic order, or give one to a crystal that really has none."], "caution": "Some of these results are doubtful; see the notes after them.", "values": {"refractive_index_at_long_wavelengths": 2.54, "electronic_permittivity": 6.43, "refractive_index_at_589_nm": 2.06, "refractive_index_at_589_nm_by_polarisation": {"at 14° from b": 1.95, "at 14° from a": 2.03, "perpendicular to the ab plane": 2.23}, "birefringence_at_long_wavelengths": 0.464, "birefringence_at_589_nm": 0.275, "abbe_number": null, "onset_of_direct_absorption_at_1_per_μm_eV": 1.23, "onset_above_band_gap_eV": 0.05, "onset_of_direct_absorption_at_10_per_μm_eV": 1.43, "direct_absorption_at_589_nm_per_μm": 9.3, "efficiency_of_an_ideal_solar_cell_0.5_μm_thick_by_direct_absorption_percent": 31.6}, "structure": {"cell": {"a": 7.5, "b": 12.975, "c": 8.297, "beta": 107.48}, "sites": [["Rb", "2a", 0, 0, 0], ["Rb", "4g", 0, 0.3335, 0], ["U", "4h", 0, 0.1668, 0.5], ["Np", "2d", 0, 0.5, 0.5], ["Se", "4i", 0.2338, 0, 0.7023], ["Se", "8j", 0.2344, 0.3336, 0.7026]], "relaxed_in": "r²SCAN+rVV10", "starting_structure": "a calculated one from the Alexandria database"}, "ground_state": {"method": "r²SCAN+rVV10", "program": "dft", "energy_above_hull_meV_per_atom": 0, "magnetic_order": "antiferromagnetic"}, "notes_on_the_results": {"notes": ["Spin–orbit coupling takes much of r²SCAN+rVV10's gap, so this spectrum, which lacks it, may be far from the real one.", "Every transition is moved up by 0.81 eV, which makes the least direct gap 1.20 eV, as in HSE06. That is also its band gap, to within 0.02 eV.", "The transition across r²SCAN+rVV10's least direct gap is weak: its Kane energy 2|p|²/m is 0.17 eV, as a mean over polarisations. The first transition at that point whose mean Kane energy is 1 eV or more lies 2.69 eV higher.", "Some polarisation reaches 1 per μm at 1.22 eV, and at 1.35 eV all of them do, a spread of 0.13 eV. The first polarisation lies at 17° from b and the last nearly perpendicular to the ab plane, 86° apart.", "Up to 8 eV, the mean ε₂, smoothed by 0.1 eV, has peaks of 4.5 at 1.6 eV, 1.9 at 2.7 eV and 5.5 at 5.3 eV.", "Light of 589 nm lies above the direct gap, so the index there is the real part of a complex one, which we haven't tested and which can change fast with the wavelength. The mean index rises by 0.0183 from 656 to 486 nm, for an Abbe number of 57.5, which doesn't count, since the crystal absorbs at or near those wavelengths.", "Sunlight (AM1.5G) offers 40.9 mA/cm² above the band gap of 1.18 eV, of which a film 500 nm thick on a mirror, with no reflection at its front, absorbs 38.7. With only the radiative loss of a perfect absorber with that gap, a film's efficiency would be 31.6%. That is as uncertain as the absorption near the edge.", "The shift exceeds the gap that it corrects, so the strength of the absorption near the edge is uncertain. Where that absorption is strong, the index is uncertain too, even at long wavelengths. In a magnet one shift for all transitions is crude, and those within an ion's own shell, which colour many such crystals, are missing. Its magnetic order, with its orbitals, has less symmetry than the given structure, and so adds to any difference between polarisations. Domains, or warmth, would average that part out. With uranium and Np, spin–orbit coupling could lower the edge by anything from almost nothing to about 1.2 eV, and no value from this spectrum is corrected for that. If p, d or f levels of uranium and Np form a band edge, spin–orbit coupling mixes them, which can brighten a weak or forbidden transition, though not one that parity forbids, and can shrink the spread between polarisations. r²SCAN+rVV10 misplaces the f levels of uranium and Np, so the transitions from or to them are unreliable."]}, "run_times": {"this_property": ["HSE06 single point with band energies, with its SCF unconverged, 3 runs (24 atoms, 12 k-points, bands at 7 k-points, spin-polarised): 6.8 to 16 min each on 32 vCPUs (Intel Xeon), summing to 31 min.", "HSE06 single point with band energies (24 atoms, 12 k-points, bands at 7 k-points, spin-polarised): 2.1 h on 32 vCPUs (Intel Xeon).", "PBEsol+U single point, with its SCF unconverged (24 atoms, 4 k-points, spin-polarised): 11 min on 4 vCPUs (Intel Xeon).", "PBEsol+U single point, 2 runs (24 atoms, 4 k-points, spin-polarised): 32 s to 8.9 min each on 4 vCPUs (Intel Xeon).", "PBEsol+U search for the lowest filling of the orbitals (24 atoms, 4 k-points, spin-polarised, light settings): 8.7 min on 4 vCPUs (Intel Xeon).", "r²SCAN+rVV10 single point with independent-particle optics, with its SCF unconverged, 4 runs (24 atoms, 60 k-points, spin-polarised): from 5.8 min to 22 min (both of those: 205 empty bands) on 16 vCPUs, summing to 54 min.", "r²SCAN+rVV10 single point with independent-particle optics, 2 runs (24 atoms, 60 k-points, spin-polarised): 2.3 h (1 k-point for the optics, 104 empty bands) and 3.0 h (205 empty bands, k·p interpolation between the k-points) on 32 vCPUs (Intel Xeon).", "Together these used 271 vCPU-hours."]}}